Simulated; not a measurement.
{"formula": "Na2BiUO6", "space_group": "P2_1/c", "property": "relaxed structure and formation energy", "method": {"name": "r²SCAN", "program": "dft", "known_error": "On compounds of Pa to Cm in our tests, with or without rVV10, it missed over 50 measured formation enthalpies by 0.07 to 0.08 eV per atom and 147 volumes by 2.2% on average. Its competing phases and elements may have used any of our builds. Put on one zero, their energies agreed within 0.13 meV per atom in nine of ten, but about one magnetic run in fifty ended in another state."}, "notes": ["A learned potential took the relaxation's first steps, and DFT finished it. No distortion of lower symmetry was looked for, except any that an order of spins or orbitals brings, so the crystal may be unstable against one.", "The values with spin–orbit coupling rest on a further run, with no atom moved. All the others leave it out. With Pa to Cm we haven't tested the coupling's effect on the formation energy against measurement, and it can differ much between functionals and between programs.", "The hull is built from a list of measured and predicted phases of these elements, in the same method. Most of those were relaxed by a learned potential and then loosely by DFT, which in a few left the potential's cell as it was.", "In our tests the cohesive energies of Th to Cm missed by up to 1 eV per atom.", "Without spin–orbit coupling, which lowers free atoms of Tl, Pb, Bi and Po, the cohesive energy is too high.", "The states at the Fermi level are averaged over about 0.1 eV.", "A label such as O1 counts that element's sites, in the structure's order.", "Our list of phases has no other structure of this formula, so none was compared.", "Uranium has no stable isotope, so this crystal is radioactive."], "caution": "Some of these results are doubtful; see the notes after them.", "values": {"formation_energy_eV_per_atom": -2.241, "energy_above_hull_meV_per_atom": 60, "cohesive_energy_eV_per_atom": 4.94, "band_gap_eV": 0.0, "states_at_fermi_level_per_eV_per_atom": 0.41, "unenhanced_sommerfeld_coefficient_mJ_per_K2_per_mol_of_atoms": 0.96, "density_g_per_cm3": 7.02, "volume_Å3_per_atom": 13.93, "magnetic_order": "none", "formation_energy_with_spin_orbit_eV_per_atom": -2.219, "band_gap_with_spin_orbit_eV": 0.0, "states_at_fermi_level_with_spin_orbit_per_eV_per_atom": 0.41, "dimensions_of_bonding": 3, "is_polar": false, "nearest_neighbours_Å": {"U–O": 2.07, "Bi–O": 2.22, "Na–O": 2.37}, "neighbours": {"Na": "8 O at 2.37 to 2.97 Å [2 more O at 3.46 to 3.50 Å]", "Bi": "6 O (2 at 2.22, 2 at 2.23 and 2 at 2.24 Å) [BiO₆ octahedron]", "U": "6 O (2 at 2.07 and 4 at 2.08 Å) [UO₆ octahedron]", "O1": "1 U at 2.08 Å, 1 Bi at 2.22 Å and 3 Na (1 at 2.39, 1 at 2.80 and 1 at 2.89 Å)", "O2": "1 U at 2.07 Å, 1 Bi at 2.23 Å and 3 Na (1 at 2.41, 1 at 2.76 and 1 at 2.97 Å)", "O3": "1 U at 2.08 Å, 1 Bi at 2.24 Å and 2 Na at 2.37 and 2.55 Å"}, "shortest_distances_of_other_pairs_Å": {"Na–Bi": 3.38, "Na–U": 3.41}, "lowest_mixture_of_other_formulas": [{"formula": "Na2UO4", "space_group": "Pbam", "share_of_atoms": 0.7, "formation_energy_eV_per_atom": -2.816, "structure_is_from": "the Materials Project"}, {"formula": "BiO2", "space_group": "C2/c", "share_of_atoms": 0.3, "formation_energy_eV_per_atom": -1.1, "structure_is_from": "the Materials Project"}], "energy_above_that_mixture_meV_per_atom": 60}, "structure": {"cell": {"a": 5.742, "b": 5.894, "c": 10.011, "beta": 124.68}, "sites": [["Na", "4e", 0.2376, 0.0423, 0.7475], ["Bi", "2a", 0, 0, 0], ["U", "2d", 0.5, 0, 0.5], ["O", "4e", 0.1519, 0.189, 0.4471], ["O", "4e", 0.2549, 0.7112, 0.4422], ["O", "4e", 0.3654, 0.0408, 0.2595]], "relaxed_in": "r²SCAN", "before_relaxation": {"source": "a calculated one from the Alexandria database", "space_group": "P2_1/c", "cell": {"a": 5.823, "b": 5.966, "c": 10.157, "beta": 124.79}, "sites": [["Na", "4e", 0.2403, 0.0383, 0.7481], ["Bi", "2a", 0, 0, 0], ["U", "2d", 0.5, 0, 0.5], ["O", "4e", 0.157, 0.1884, 0.4491], ["O", "4e", 0.2589, 0.7126, 0.4446], ["O", "4e", 0.3636, 0.0384, 0.261]]}}, "notes_on_the_results": {"notes": ["Through its 8 O, Na shares faces with 1 Bi and 1 U, edges with 4 Na, 2 Bi and 2 U, and corners with 6 Na, 1 Bi and 1 U. Through its 6 O, Bi shares faces with 2 Na, edges with 4 Na, and corners with 2 Na and 6 U. Through its 6 O, U shares faces with 2 Na, edges with 4 Na, and corners with 2 Na and 6 Bi.", "The formation energy is relative to bcc Na, rhombohedral Bi, α-U and O₂ molecules.", "No lower state came from starting with parallel or opposed spins.", "By the formula's charges, its Bi has a partly filled s shell, so in the real crystal those ions may split into two valences and open a gap. In our tests BaBiO₃, SrBiO₃ and BiO₂ were metals with one Bi site, but had gaps in lower forms with two."]}, "run_times": {"relaxation_and_ground_state": ["The learned potential PET-OMat, first guess at the structure, which DFT may not use (20 atoms): 15 s on 4 vCPUs (AMD EPYC).", "r²SCAN single point, 3 runs (20 atoms): from 18 s (72 k-points, light settings) to 40 s (36 k-points, spin-polarised) on 4 vCPUs (Intel Xeon), summing to 84 s.", "r²SCAN single point, 8 runs: from 8 s (20 atoms, 72 k-points, spin-polarised, light settings) to 22 s (40 atoms, 36 k-points, spin-polarised, light settings) on 16 vCPUs, summing to 1.8 min.", "r²SCAN relaxation (20 atoms, 150 k-points, 8 steps): 61 s on 16 vCPUs (AMD EPYC).", "r²SCAN single point with band energies (20 atoms, 168 k-points, bands at 241 k-points): 13 s on 16 vCPUs (AMD EPYC).", "r²SCAN single point with density of states (20 atoms, 64 k-points, 512-point k-mesh for the density of states): 12 s on 16 vCPUs (AMD EPYC).", "r²SCAN+SOC single point with density of states (20 atoms, 64 k-points, 512-point k-mesh for the density of states): 66 s on 16 vCPUs (Intel Xeon).", "Together these used 76 vCPU-minutes."]}}